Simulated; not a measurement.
{"formula": "Mn2(CO3)3", "space_group": "P1", "property": "effective masses", "method": {"name": "r²SCAN+U without spin–orbit coupling or phonons, as the bare bands' conductivity masses, averaged over each edge's carriers at 300 K", "program": "The DFT code and BoltzTraP2 26.3.1"}, "notes": ["A carrier's mass is the harmonic mean over directions.", "The distance to the next band is the least at one k-point, among the states within 0.1 eV of the edge.", "The moments are held in their order, which a real crystal may have lost at 300 K. Another order, even of nearly the same energy, can halve or double a heavy mass.", "Values are capped at 50 mₑ. A heavier mass is only rough, and the interpolation's noise can make it far too light.", "These masses can depend strongly on the U, and with the same U two codes differed by a quarter in one of our tests. Real carriers in such a crystal may hop as small polarons, which are left out.", "The remaining notes are on the crystal's structure and ground state.", "In our tests on oxides, the gap in r²SCAN with a U missed measured ones by 0.5 eV on average, and was about as often too wide as too narrow.", "r²SCAN+U can choose the wrong magnetic order, or give one to a crystal that really has none.", "With a U, an order of the d orbitals can distort a crystal far more than it really does."], "caution": "Some of these results are doubtful; see the notes after them.", "values": {"electron_mass_mₑ": 2.6, "electron_masses_by_direction_mₑ": {"at 13° from [1−1−1]": 2.1, "at 21° from the normal to the bc plane": 2.7, "at 15° from [01−1]": 3.3}, "electron_density_of_states_mass_mₑ": 3.3, "effective_density_of_conduction_states_at_300_K_per_cm3": 1.5e+20, "distance_to_the_next_conduction_band_of_its_spin_eV": 0.25, "hole_mass_mₑ": 33, "hole_masses_by_direction_mₑ": {"at 16° from c": 14, "at 16° from [1−1−1]": "over 50", "at 18° from [111]": "over 50"}, "hole_density_of_states_mass_mₑ": 12, "effective_density_of_valence_states_at_300_K_per_cm3": 1e+21, "distance_to_the_next_valence_band_of_its_spin_eV": 0.56}, "structure": {"cell": {"a": 7.525, "b": 7.559, "c": 7.578, "alpha": 107.67, "beta": 105.69, "gamma": 106.74}, "sites": [["Mn", "1a", 0, 0, 0], ["Mn", "1a", 0.0671, 0.3939, 0.5435], ["Mn", "1a", 0.3858, 0.5154, 0.0641], ["Mn", "1a", 0.5212, 0.0539, 0.381], ["C", "1a", 0.1697, 0.7571, 0.9546], ["C", "1a", 0.3174, 0.6796, 0.4288], ["C", "1a", 0.4305, 0.3197, 0.6812], ["C", "1a", 0.6784, 0.4182, 0.3228], ["C", "1a", 0.7701, 0.9373, 0.1558], ["C", "1a", 0.9338, 0.1368, 0.7487], ["O", "1a", 0.0515, 0.7904, 0.8247], ["O", "1a", 0.1127, 0.2084, 0.8951], ["O", "1a", 0.2096, 0.5993, 0.893], ["O", "1a", 0.2367, 0.8795, 0.1389], ["O", "1a", 0.2548, 0.2682, 0.5489], ["O", "1a", 0.257, 0.6319, 0.5565], ["O", "1a", 0.2643, 0.5392, 0.2539], ["O", "1a", 0.4268, 0.8648, 0.4865], ["O", "1a", 0.4892, 0.4264, 0.8682], ["O", "1a", 0.5427, 0.237, 0.2569], ["O", "1a", 0.5576, 0.2624, 0.6257], ["O", "1a", 0.6223, 0.8861, 0.206], ["O", "1a", 0.6282, 0.543, 0.2613], ["O", "1a", 0.7949, 0.0005, 0.7518], ["O", "1a", 0.8081, 0.8028, 0.0397], ["O", "1a", 0.8581, 0.48, 0.4446], ["O", "1a", 0.8927, 0.1227, 0.2063], ["O", "1a", 0.8987, 0.1986, 0.6071]], "relaxed_in": "r²SCAN+U (U = 1.7 eV on Mn)", "starting_structure": "a calculated one from the Alexandria database"}, "ground_state": {"method": "r²SCAN+U", "program": "dft", "energy_above_hull_meV_per_atom": 70, "magnetic_order": "antiferromagnetic"}, "notes_on_the_results": {"notes": ["Holes: 14.2 mₑ at 16° from c, 55 at 16° from [1−1−1] and 250 at 18° from [111], with a harmonic mean of 32.5. Their density-of-states mass, with all bands and valleys, is 11.7 mₑ. At the edge's own wavevector, the next band of its spin lies 0.77 eV lower. Among the states within 0.1 eV of the edge, that vertical distance falls to about 0.56 eV.", "The gap of these bands, 0.90 eV, is well under HSE06's, 2.38, but HSE06 can overstate the gaps of such compounds, so either may be the nearer.", "The magnetic cell is twice as large as the crystal's primitive cell. That folds the bands, so the next band can be the same one, brought from another wavevector.", "The remaining notes are on the crystal's structure and ground state.", "The crystal's relaxation began in space group R3 with 28 atoms in the primitive cell, and didn't keep that symmetry."], "on_the_method": {"known_error": "We have no test on magnets or on bands as narrow as its holes', whose masses depend strongly on the functional and the U, and whose real carriers often hop as small polarons."}}, "run_times": {"this_property": ["r²SCAN+U single point with band energies, 6 runs (56 atoms, 96 k-points, spin-polarised): from 59 s (bands at 1 k-point) to 15 min (bands at 320 k-points) on 16 vCPUs, summing to 34 min.", "BoltzTraP2, band interpolation and Boltzmann transport (56 atoms, 8 bands, 351 irreducible k-points): 5 s on 4 vCPUs (AMD EPYC).", "Together these used 9.2 vCPU-hours."]}}